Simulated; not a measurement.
{"formula": "Rb4U3NpO12", "space_group": "Im-3m", "property": "relaxed structure and formation energy", "method": {"name": "r²SCAN+U (U = 1 eV on uranium and 1 eV on Np)", "program": "dft", "known_error": "On 18 oxides and halides of Np and Pu in our tests, each left out of the fit of its elements' energies, it missed measured formation enthalpies by 0.04 eV per atom on average, but, partly against estimated enthalpies, it put some halides 0.05 to 0.27 too low."}, "notes": ["A learned potential took the relaxation's first steps, and DFT finished it. No distortion of lower symmetry was looked for, except any that an order of spins or orbitals brings, so the crystal may be unstable against one.", "The values with spin–orbit coupling rest on a further run, with no atom moved and the spins started along c. All the others leave it out.", "The hull is built from a list of measured and predicted phases of these elements, in the same method. Most of those were relaxed by a learned potential and then loosely by DFT, which in a few left the potential's cell as it was.", "The energies of the metals with a U, and of O₂, F₂ and Cl₂, each have a shift that is fitted to measured formation enthalpies.", "A label such as O1 counts that element's sites, in the structure's order.", "The formation energy is relative to bcc Rb, uranium's fitted energy, Np's fitted energy and O₂'s fitted energy.", "Our list of phases has no other structure of this formula, so none was compared.", "The moments on uranium and neptunium are the spins alone, without the orbital moment, which opposes the spin and is usually as large or larger. The real moments on uranium and neptunium, and their order, may be quite different, or they may vanish.", "Uranium and neptunium have no stable isotopes, so this crystal is radioactive.", "The formation energy isn't corrected for spin–orbit coupling.", "In our tests on UO₂, CeO₂ and CeF₃, the gap in r²SCAN+U was about 1 to 3 eV too narrow (against the measured gaps in Chen and Kaltsoyannis, J. Phys. Chem. C 126, 11426, 2022; Lukens et al., Chemical Science, 2023; and Itoh et al., Journal of Luminescence, 2009).", "With spin–orbit coupling a gap in r²SCAN+U is usually too narrow, so it needn't be nearer the real one than the gap without.", "r²SCAN+U can choose the wrong magnetic order, or give one to a crystal that really has none."], "caution": "Some of these results are doubtful; see the notes after them.", "structure": {"cell": {"a": 8.661}, "sites": [["Rb", "8c", 0.25, 0.25, 0.25], ["U", "6b", 0, 0.5, 0.5], ["Np", "2a", 0, 0, 0], ["O", "12d", 0.25, 0, 0.5], ["O", "12e", 0.2495, 0, 0]], "relaxed_in": "r²SCAN+U (U = 1 eV on uranium and 1 eV on Np)", "before_relaxation": {"source": "a calculated one from the Alexandria database", "space_group": "Im-3m", "cell": {"a": 8.71}, "sites": [["Rb", "8c", 0.25, 0.25, 0.25], ["U", "6b", 0, 0.5, 0.5], ["Np", "2a", 0, 0, 0], ["O", "12d", 0.25, 0, 0.5], ["O", "12e", 0.2542, 0, 0]]}}, "values": {"formation_energy_eV_per_atom": -3.094, "energy_above_hull_meV_per_atom": 18, "band_gap_eV": 1.82, "density_g_per_cm3": 7.59, "volume_Å3_per_atom": 16.24, "magnetic_order": "antiferromagnetic", "kind_of_order_is_decided_in_this_method": true, "net_moment_μB_per_formula_unit": 0.0, "band_gap_with_spin_orbit_eV": 1.43, "dimensions_of_bonding": 3, "is_polar": false, "nearest_neighbours_Å": {"Np–O": 2.16, "U–O": 2.17, "Rb–O": 3.06}, "neighbours": {"Rb": "12 O at 3.06 Å [RbO₁₂ cuboctahedron]", "U": "6 O at 2.17 Å [UO₆ octahedron]", "Np": "6 O at 2.16 Å [NpO₆ octahedron]", "O1": "2 U at 2.17 Å (180° apart) and 4 Rb at 3.06 Å", "O2": "1 Np at 2.16 Å, 1 U at 2.17 Å and 4 Rb at 3.06 Å"}, "shortest_distances_of_other_pairs_Å": {"Rb–U": 3.75, "Rb–Np": 3.75}, "lowest_mixture_of_other_formulas": [{"formula": "RbUO3", "space_group": "Pm-3m", "share_of_atoms": 0.5, "formation_energy_eV_per_atom": -3.158, "structure_is_from": "the Materials Project"}, {"formula": "Rb2UO4", "space_group": "I4/mmm", "share_of_atoms": 0.35, "formation_energy_eV_per_atom": -2.81, "structure_is_from": "the Materials Project"}, {"formula": "NpO2", "space_group": "Fm-3m", "share_of_atoms": 0.15, "formation_energy_eV_per_atom": -3.662, "structure_is_from": "the Materials Project"}], "energy_above_that_mixture_meV_per_atom": 18}, "notes_on_the_results": {"notes": ["Through its 6 O, U shares corners with 4 U (U–O–U 180°) and 2 Np. Through its 6 O, Np shares corners with 6 U. That count leaves out Rb.", "An order of the f orbitals strains the crystal by up to 0.2% and shifts atoms by up to 0.01 Å, which is averaged out in the structure that is given.", "Occupations of the f shells' natural orbitals, out of 1 for each spin, with U = 1 eV on Np and 1 eV on uranium: U, majority 1.00, 0.23 × 2, 0.22, 0.08 × 3 and minority 0.17, 0.16 × 2, 0.08 × 3, 0.00; Np, majority 1.00, 0.99, 0.29 × 2, 0.18, 0.10 × 2 and minority 0.17, 0.16 × 2, 0.08 × 2, 0.05, 0.00. These 5f orbitals are found without spin–orbit coupling, which would mix them, so the real states are combinations of them.", "The electrons with a U may settle in several states, and this is the lowest that a search found in this cell. The orbitals with a U have less symmetry than the starting structure, and the atoms were free to follow.", "Whether the band gap is direct is left open, since the calculated cell, of 40 atoms, is nearly 8 copies of a smaller one, whose bands it folds together.", "Its band edges weren't searched for again with spin–orbit coupling, so its gap with that may be too wide."]}, "run_times": {"relaxation_and_ground_state": ["The learned potential PET-OMat, first guess at the structure, which DFT may not use (20 atoms): 9 s on 4 vCPUs (AMD EPYC).", "r²SCAN+U single point, 13 runs: from 15 s (20 atoms, 3×3×3 k-mesh, light settings) to 90 s (40 atoms, 16 k-points, spin-polarised, light settings) on 4 vCPUs (Intel Xeon), summing to 12 min.", "r²SCAN+U single point, 3 runs (3×3×3 k-mesh, spin-polarised): from 16 s (40 atoms, light settings) to 35 s (20 atoms) on 16 vCPUs, summing to 69 s.", "r²SCAN+U search for the lowest filling of the orbitals, 3 runs (spin-polarised, light settings): from 37 s (40 atoms, 4 k-points) to 9.6 min (20 atoms, 2×2×2 k-mesh) on 4 vCPUs (Intel Xeon), summing to 16 min.", "r²SCAN+U relaxation (20 atoms, 3×3×3 k-mesh, spin-polarised, 6 steps): 2.6 min on 4 vCPUs (Intel Xeon).", "r²SCAN+U relaxation, 5 runs (spin-polarised): from 27 s (20 atoms, 3×3×3 k-mesh, 4 steps) to 2.0 min (40 atoms, 54 k-points, 4 steps) on 16 vCPUs (Intel Xeon), summing to 6.3 min.", "r²SCAN+U single point with band energies, 3 runs (40 atoms, spin-polarised): from 63 s (3×3×3 k-mesh, bands at 8 k-points) to 96 s (54 k-points, bands at 28 k-points) on 16 vCPUs (Intel Xeon), summing to 4.1 min.", "r²SCAN+U+SOC single point with band energies (40 atoms, 3×3×3 k-mesh, bands at 8 k-points): 17 min on 16 vCPUs (Intel Xeon).", "Together these used 9.6 vCPU-hours."]}}